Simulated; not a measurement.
{"formula": "Tl2SnCl6", "space_group": "Fm-3m", "property": "Seebeck coefficient against doping and temperature", "of": {"carriers": "electrons"}, "method": {"name": "Boltzmann equation at a constant relaxation time, on r²SCAN's bands with spin–orbit coupling and without rVV10", "program": "The DFT code and BoltzTraP2 26.3.1", "known_error": "In our only tests with gaps over 1 eV in r²SCAN, on three oxides and TiCoSb, whose gaps reach 2.2 eV, it fell short of all 14 measured coefficients, typically by a third."}, "notes": ["BoltzTraP2 interpolated the bands from 63 k-points that symmetry leaves distinct, and misses further points near the edges by about 1 meV.", "Each mass is that of one parabolic band with as many electrons and the same conductivity or Seebeck coefficient.", "While one sign of carrier conducts, the coefficient depends on how the relaxation time changes with energy, and not on its length. The second set of values has scattering in proportion to the density of states, which in doped crystals missed measurements by more, nearly always falling short, and sometimes had the wrong sign.", "The highest power factor is sought among the dopings of 10¹⁷ to 10²¹ per cm³ that give the coefficient the carriers' own sign, and leave the Fermi level within 0.5 eV of the gap.", "Doping only moves the Fermi level in the static crystal's bands, which is crude at 10²¹ per cm³. Phonon drag and polarons are left out, and whether the crystal can be so doped or so heated isn't calculated.", "The remaining notes are on the crystal's structure and ground state.", "Without spin–orbit coupling, the gap in r²SCAN+rVV10 of a halide of Tl or Pb is typically about 10% too narrow."], "caution": "Some of these results are doubtful; see the notes after them.", "structure": {"cell": {"a": 9.87}, "sites": [["Tl", "8c", 0.25, 0.25, 0.25], ["Sn", "4a", 0, 0, 0], ["Cl", "24e", 0.247, 0, 0]], "relaxed_in": "r²SCAN+rVV10", "starting_structure": "a measured one from the Crystallography Open Database"}, "values": {"net_doping_per_cm3": [1e+18, 1e+19, 1e+20, 1e+21], "seebeck_coefficient_microvolt_per_K": {"300 K": [-389, -200, -63, null], "600 K": [-481, -286, -116, null], "900 K": [-535, -338, -157, null]}, "seebeck_coefficient_with_scattering_by_density_of_states_microvolt_per_K": {"300 K": [-338, -156, -36, null], "600 K": [-428, -235, -74, null], "900 K": [-479, -284, -106, null]}, "conductivity_over_relaxation_time_1e18_per_ohm_m_s": {"300 K": [0.061, 0.61, 5.6, null], "600 K": [0.058, 0.58, 5.4, null], "900 K": [0.055, 0.54, 5.1, null]}, "fermi_level_above_the_conduction_band_bottom_eV": {"300 K": [-0.05, 0.02, 0.16, null], "600 K": [-0.16, -0.03, 0.15, null], "900 K": [-0.29, -0.11, 0.12, null]}, "conductivity_mass_in_electron_masses": {"300 K": [0.46, 0.47, 0.51, null], "600 K": [0.49, 0.49, 0.52, null], "900 K": [0.51, 0.52, 0.55, null]}, "seebeck_mass_in_electron_masses": {"300 K": [0.44, 0.45, 0.46, null], "600 K": [0.45, 0.45, 0.46, null], "900 K": [0.46, 0.46, 0.47, null]}, "highest_power_factor_over_relaxation_time_1e10_W_per_m_K2_s": {"300 K": 2.7, "600 K": 7.3, "900 K": 13}, "doping_at_that_power_factor_per_cm3": {"300 K": 3e+19, "600 K": 7e+19, "900 K": 1e+20}, "seebeck_coefficient_at_that_power_factor_microvolt_per_K": {"300 K": -132, "600 K": -137, "900 K": -144}, "gap_of_these_bands_eV": 2.83}, "ground_state": {"method": "r²SCAN+rVV10", "program": "dft", "energy_above_hull_meV_per_atom": 0, "magnetic_order": "none"}, "notes_on_the_results": {"notes": ["The bands have a gap of 2.83 eV, against a gap of 2.84 eV without spin–orbit coupling.", "Within 0.3 eV of their bottom, the conduction bands have minima at Γ (one valley).", "A null Seebeck coefficient at one doping is where the Fermi level would lie over 0.5 eV beyond the gap, which wasn't calculated."]}, "run_times": {"this_property": ["r²SCAN single point, 2 runs (9 atoms): 7 s (4×4×4 k-mesh) and 8 s (6×6×6 k-mesh) on 4 vCPUs (AMD EPYC).", "r²SCAN single point with band energies, 2 runs (9 atoms, 4×4×4 k-mesh): 6 s (bands at 5 k-points) and 8 s (bands at 20 k-points) on 4 vCPUs (AMD EPYC).", "r²SCAN+SOC single point with band energies, 2 runs (9 atoms, 4×4×4 k-mesh): 8 s (bands at 16 k-points) and 14 s (bands at 68 k-points) on 16 vCPUs (AMD EPYC).", "r²SCAN+SOC single point with band energies (9 atoms, 4×4×4 k-mesh, bands at 7 k-points): 13 s on 4 vCPUs (AMD EPYC).", "BoltzTraP2, band interpolation and Boltzmann transport (9 atoms, 12 bands, 63 irreducible k-points): 8 s on 4 vCPUs (AMD EPYC).", "BoltzTraP2, band interpolation and search for valleys (9 atoms, 12 bands, 63 irreducible k-points): 3 s on 4 vCPUs (AMD EPYC).", "Together these used 9.4 vCPU-minutes."]}}